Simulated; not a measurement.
{"formula": "Ag2WO4", "space_group": "Fd-3m", "property": "relaxed structure and ground state", "method": {"name": "vdW-DF-cx", "program": "VASP 6.6.1", "in_general": "The crystal is relaxed with density functional theory in VASP, a plane-wave PAW code, using vdW-DF-cx, a nonlocal van der Waals functional, with spin. DFT starts from a learned potential's guess (PET-MAD or PET-OMat) where that lies near the starting structure, and from the starting structure too where the guess goes far. A few collinear magnetic orders are tried wherever a moment survives, and the relaxation keeps the starting symmetry unless such an order lowers it. All this is at 0 K, for perfectly ordered crystals, without zero-point energy, spin–orbit coupling or a Hubbard U. VASP gives the energies, forces and stresses, and our own optimiser moves the atoms and the cell, with the stress corrected for the finite cutoff."}, "structure": {"origin_choice": 2, "cell": {"a": 9.307}, "sites": [["Ag", "16c", 0, 0, 0], ["W", "8b", 0.375, 0.375, 0.375], ["O", "32e", 0.2636, 0.2636, 0.2636]], "relaxed_in": "vdW-DF-cx", "starting_structure": "a calculated one from the Open Quantum Materials Database", "before_relaxation": {"space_group": "Fd-3m", "origin_choice": 2, "cell": {"a": 9.34}, "sites": [["Ag", "16c", 0, 0, 0], ["W", "8b", 0.375, 0.375, 0.375], ["O", "32e", 0.2635, 0.2635, 0.2635]]}}, "values": {"volume_Å3_per_atom": 14.4, "density_g_per_cm3": 7.64, "formation_energy_eV_per_atom": -1.236, "band_gap_eV": 1.56, "least_direct_gap_eV": 1.56, "magnetic_order": "none"}, "notes_on_the_results": {"notes": ["Relaxed Ag₂WO₄: space group Fd-3m, 14 atoms in the primitive cell, 14.40 Å³ per atom, 7.64 g/cm³", "Neighbours: Ag has 6 O at 2.46 Å [AgO₆ octahedron, angles 84 to 96°]. W has 4 O at 1.80 Å [WO₄ tetrahedron]. O has 1 W at 1.80 Å and 3 Ag at 2.46 Å. The shortest Ag–Ag distance is 3.29 Å and Ag–W 3.86 Å.", "Formation energy: −1.236 eV per atom, from fcc Ag (space group Fm-3m), bcc W (space group Im-3m) and O₂ molecules.", "Magnetism: no moments survive from a start with parallel spins.", "Band gap (vdW-DF-cx): 1.56 eV, direct, at Γ."]}, "run_times": {"this_calculation": ["The learned potential PET-MAD, first guess at the structure, which DFT may not use (14 atoms): 17 s on 4 vCPUs (AMD EPYC).", "VASP, vdW-DF-cx single point, 2 runs (14 atoms): 65 s (3×3×3 k-mesh, spin-polarised, light settings) and 71 s (5×5×5 k-mesh) on 16 vCPUs.", "The learned potential PET-OMat, finite-difference Hessian to precondition DFT's relaxation (14 atoms): 12 s on 4 vCPUs (AMD EPYC).", "VASP, vdW-DF-cx relaxation (14 atoms, 3×3×3 k-mesh, 4 steps): 2.3 min on 16 vCPUs (AMD EPYC).", "VASP, vdW-DF-cx single point with band energies (14 atoms, 4×4×4 k-mesh, bands at 34 k-points): 1.8 min on 16 vCPUs (Intel Xeon).", "Together these used 1.7 vCPU-hours."]}}